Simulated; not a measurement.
{"formula": "La6TeO12", "space_group": "R-3", "property": "lattice thermal conductivity", "of": {"temperature_K": 600}, "method": {"name": "the phonons' Boltzmann equation with three-phonon, four-phonon and isotope scattering, and wave-like tunnelling between branches, on forces from r²SCAN", "program": "The DFT code, phono3py 4.13 and FourPhonon 1.3, with our own scripts for the force constants", "known_error": "In our test of r²SCAN near 300 K on 7 crystals with such strongly damped phonons, it was typically a factor of 1.4 from the measured value, and mostly too low."}, "notes": ["The crystal is taken as perfectly ordered, and any mixing of its elements on one kind of site, as in a solid solution, would usually lower the conductivity, and greatly if their masses differ widely.", "The conductivity is a mean over directions, for the perfect lattice as it is at 0 K, whether or not that survives to this temperature.", "The force constants were fitted to the forces in 74 randomly displaced supercells, with Born charges found by perturbation theory with r²SCAN.", "The strongest bonds set the cubic forces' share, which says little of a loosely held atom.", "The carriers' medians are weighted by the heat that each mode carries, and that of the free path needn't be the product of the other two. These medians follow whichever modes still carry the heat, so more scattering can raise them.", "Branches are counted from the lowest at each wavevector.", "The phonons' mesh has 375 wavevectors, and a listed mode's share of the heat is that of all its equivalent wavevectors together. The modes nearest Γ also stand for the longer waves that the mesh misses, so their shares, and those of the lowest frequencies, depend on the mesh.", "Tunnelling between branches is in the conductivity, and is left out of the shares of the heat and of the medians.", "Wavevectors q are in the reciprocal axes of the conventional cell.", "The values leave out spin–orbit coupling.", "The remaining notes are on the crystal's structure and ground state.", "The gap in r²SCAN is typically 20 to 30% too narrow, by our tests."], "caution": "Some of these results are doubtful; see the notes after them.", "structure": {"cell": {"a": 10.354, "c": 9.928}, "sites": [["La", "18f", 0.0462, 0.2537, 0.649], ["Te", "3a", 0, 0, 0], ["O", "18f", 0.0364, 0.2278, 0.4049], ["O", "18f", 0.0415, 0.176, 0.8932]], "relaxed_in": "r²SCAN", "starting_structure": "a calculated one from the Open Quantum Materials Database"}, "values": {"conductivity_W_per_m_K": 2.4, "conductivity_by_axis_W_per_m_K": {"a": 2.3, "b": 2.3, "c": 2.7}, "isotopically_pure_conductivity_W_per_m_K": 2.4, "conductivity_in_100_nm_grains_W_per_m_K": 1.9, "conductivity_by_axis_within_one_100_nm_grain_W_per_m_K": {"a": 1.9, "b": 1.9, "c": 2.1}, "frequency_below_which_heat_is_carried_in_100_nm_grains_cm-1": {"50%": 58, "90%": 157}, "percent_of_heat_by_the_lowest_three_branches_in_100_nm_grains": 69, "lattice_thermal_diffusivity_mm2_per_s": 1.0, "isochoric_heat_capacity_MJ_per_m3_K": 2.43, "heat_carriers": {"median_free_path_nm": 18, "median_speed_km_per_s": 2.7, "median_lifetime_ps": 7.0, "percent_of_heat_capacity_that_carries_half_the_heat": 0.6}, "frequency_below_which_heat_is_carried_cm-1": {"50%": 55, "90%": 136}, "percent_of_heat_by_frequency_cm-1": {"0 to 50": 47, "50 to 100": 34, "100 to 150": 11, "150 to 200": 2, "200 to 250": 0, "250 to 300": 1, "300 to 350": 2, "over 350": 4}, "percent_of_heat_by_branch": {"1": 31, "2": 24, "3": 21, "4": 3, "5": 1, "6": 1, "7 to 57": 19}, "modes_that_carry_the_most_heat": [{"branch": 1, "at": "q = (1/5, 0, 0)", "equivalent_wavevectors": 6, "frequency_cm-1": 21, "speed_km_per_s": 2.8, "lifetime_ps": 39, "percent_of_heat": 6.1}, {"branch": 3, "at": "q = (1/5, 0, 0)", "equivalent_wavevectors": 6, "frequency_cm-1": 41, "speed_km_per_s": 5.4, "lifetime_ps": 9.3, "percent_of_heat": 5.6}, {"branch": 3, "at": "q = (0, 1/5, 1/5)", "equivalent_wavevectors": 6, "frequency_cm-1": 56, "speed_km_per_s": 5.4, "lifetime_ps": 8.3, "percent_of_heat": 4.2}, {"branch": 2, "at": "q = (1/5, 0, 0)", "equivalent_wavevectors": 6, "frequency_cm-1": 22, "speed_km_per_s": 2.9, "lifetime_ps": 21, "percent_of_heat": 3.6}, {"branch": 3, "at": "q = (1/5, 0, 1/5)", "equivalent_wavevectors": 6, "frequency_cm-1": 55, "speed_km_per_s": 5.2, "lifetime_ps": 7.2, "percent_of_heat": 3.4}, {"branch": 1, "at": "q = (0, 0, 1/5)", "equivalent_wavevectors": 2, "frequency_cm-1": 19, "speed_km_per_s": 2.9, "lifetime_ps": 58, "percent_of_heat": 3.2}, {"branch": 2, "at": "q = (0, 0, 1/5)", "equivalent_wavevectors": 2, "frequency_cm-1": 19, "speed_km_per_s": 2.9, "lifetime_ps": 58, "percent_of_heat": 3.2}, {"branch": 1, "at": "q = (1/5, 0, 1/5)", "equivalent_wavevectors": 6, "frequency_cm-1": 29, "speed_km_per_s": 2.8, "lifetime_ps": 18, "percent_of_heat": 2.5}], "heat_capacity_weighted_anharmonic_linewidth_percent_of_frequency": 4.5, "cubic_forces_at_classical_thermal_displacements_percent_of_harmonic": 21, "four_phonon_percent_of_heat_carrying_phonons_scattering": 9, "tunnelling_percent_of_conductivity": 21}, "ground_state": {"method": "r²SCAN", "program": "dft", "energy_above_hull_meV_per_atom": 0, "magnetic_order": "none"}, "notes_on_the_results": {"notes": ["The conductivity would be 8% higher without four-phonon scattering, and unchanged in the relaxation-time approximation.", "Our own correction for the longest sound waves, which phono3py's mesh samples poorly, gives 13% of the conductivity.", "The grains' walls are taken to scatter every phonon. The conductivity in grains includes 0.51 W/(m K) of tunnelling, which was calculated again with the walls' scattering added to the modes' widths. The values by axis within one grain include tunnelling.", "Tunnelling isn't calculated again for the mean values without four-phonon scattering and with one isotope of each element, but is held at 0.51 W/(m K).", "By the fitted force constants, the lowest optical mode at Γ is 88 cm⁻¹, moving the atoms mostly perpendicular to c, with 95% of its kinetic energy on La; and the lowest mode of the waves that double the cell, at q = (1/2, 0, 1/2), is 65 cm⁻¹, moving the atoms mostly perpendicular to c, with 93% of its kinetic energy on La. A mode can be low because its atoms are heavy, so these shares needn't show which atom is held most loosely.", "At 600 K its phonons are strongly damped. Heat then also shifts their frequencies, which is left out, and can change the value by a third or more.", "A separate calculation of its harmonic spectrum, by frozen waves, found no imaginary mode at its own wavevectors."]}, "run_times": {"this_property": ["Drawing of randomly displaced supercells: 2 s on 4 vCPUs (Intel Xeon).", "r²SCAN single point, 64 runs: from 9 s (95 atoms, 2 k-points) to 31 s (95 atoms, 2×2×2 k-mesh) on 16 vCPUs (AMD EPYC), summing to 16 min.", "r²SCAN single point, 14 runs (57 atoms, 4 k-points): 19 to 33 s each on 4 vCPUs (AMD EPYC), summing to 6.4 min.", "r²SCAN DFPT permittivity and Born charges with their ground state (19 atoms, 54 k-points, further k-points of its own for the field's response): 13 s on 16 vCPUs (AMD EPYC).", "phono3py and FourPhonon, phonon Boltzmann transport with three-phonon scattering and randomly sampled four-phonon processes, after a fit of force constants to given forces (19 atoms, 375 three-phonon q-points): 3.8 min on 16 vCPUs (AMD EPYC).", "Together these used 5.6 vCPU-hours."]}}